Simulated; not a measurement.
{"formula": "HoPO4", "space_group": "I4_1/amd", "property": "the optical frequencies, with the atoms that move in each", "method": {"name": "lattice dynamics at Γ, starting from the crystal as relaxed in RPBE", "program": "our DFT code", "run_in": "RPBE", "as_run": ["Our DFT code calculated the vibrations at Γ by perturbation theory in RPBE, for the relaxed crystal."], "in_general": "The harmonic frequencies at the zone centre of the primitive cell are calculated in the ground state's own method and magnetic order, for a metal or an insulator. They leave out the longitudinal shift, anharmonicity and the rest of the zone, so they can't show that a crystal is stable. Against 15 or more crystals' measurements, r²SCAN's and HSE06's highest frequency was typically 2 or 3% off, more if soft. Our DFT code gives the force constants, or VASP the forces on displaced atoms, from which our own scripts take them. The scripts impose the crystal's symmetry and the acoustic sum rule, and find the modes.", "caveats": ["Our PAW files hold the 4f electrons of Ho in the core, as those of a trivalent ion, so its 4f moments and levels are left out unless a method treats that shell by name."]}, "notes": ["Our DFT code calculated the vibrations at Γ by perturbation theory in RPBE, for the relaxed crystal."], "values": {"lowest_optical_vibration_at_Γ_in_cm⁻¹": 123, "highest_vibration_at_Γ_without_the_longitudinal_shift_in_cm⁻¹": 994}, "structure": {"origin_choice": 2, "cell": {"a": 7.036, "c": 6.066}, "sites": [["Ho", "4a", 0, 0.75, 0.125], ["P", "4b", 0, 0.25, 0.375], ["O", "16h", 0, 0.0767, 0.2135]], "relaxed_in": "RPBE", "starting_structure": "a measured one from the Crystallography Open Database"}, "notes_on_the_results": {"notes": ["Optical vibrations at Γ in cm⁻¹, each with the element that has the largest share of its kinetic energy: 123 (×2, 88% Ho), 128 (100% O), 128 (95% Ho), 169 (×2, 46% O), 178 (×2, 78% O), 223 (100% O), 243 (55% O), 261 (×2, 77% O), 286 (68% O), 311 (100% O), 313 (×2, 98% O), 394 (100% O), 462 (100% O), 489 (×2, 75% O), 527 (100% O), 544 (×2, 81% O), 594 (67% O), 616 (71% O), 917 (100% O), 925 (×2, 57% O), 931 (100% O), 956 (×2, 58% O), 993 (53% O), 994 (59% O). In a polar crystal these are the transverse frequencies.", "Each element's frequency in cm⁻¹, if one of its atoms moved in every primitive cell, all in step, with the other atoms held, as a root mean square over sites and directions: Ho 136, P 696 and O 557. The root mean square of all the frequencies at Γ, with the three acoustic ones as zero, is 539 cm⁻¹."]}, "run_times": {"this_calculation": ["Our DFT code, RPBE DFPT Γ-point phonons with their ground state (12 atoms, 4×4×4 k-mesh): 1.9 min on 4 vCPUs (Intel Xeon)."]}}